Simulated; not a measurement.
{"formula": "Ni3Pt", "space_group": "P6_3/mmc", "property": "magnetocrystalline anisotropy and orbital moments", "method": {"name": "r²SCAN with spin–orbit coupling, in the projected form, by second variation, summed by tetrahedra, without the spins' canting", "program": "dft", "known_error": "On 20 ferromagnetic metals in our tests, given their measured structures and orders, it had the measured easy direction for 16 and the anisotropy constant within a factor of two for 10, but another order can reverse its sign. r²SCAN has no unique form for spins that can tilt. On 60 random magnets with small cells, in the DFT code but with smearing, older PAW data and coarser k-meshes, the spin–orbit part in its multicollinear form, which we trust less, differed from the projected form's by a median of 21%, and had the other sign for 6."}, "notes": ["The anisotropy field is 2K/M, the magnetic hardness is √(K/μ₀M²), and the bound on the energy product is for a coercivity as large as that field.", "With so heavy an element, second variation can be a third off a self-consistent result.", "The anisotropy is for 0 K, and includes the dipolar energy. We haven't tested the orbital moments against measurements.", "The remaining notes are on the crystal's structure and ground state.", "r²SCAN can give a metal moments that are too large, or that the real one lacks, and can choose the wrong order."], "values": {"anisotropy_constant_MJ_per_m3": 4.66, "anisotropy_energy_meV_per_magnetic_atom": 0.46, "easy_axis": "c", "direction_is_clear_of_the_k_point_error": true, "anisotropy_field_T": 17, "magnetic_hardness_parameter": 3.43, "bound_on_the_energy_product_kJ_per_m3": 99, "spin_magnetisation_T": 0.71, "orbital_moments_μB": {"spins along c": {"Ni": 0.044, "Pt": 0.092}, "spins along a": {"Ni": 0.046, "Pt": 0.094}}}, "measured": ["Measured on Ni0.75Pt0.25 (alloy): saturation moment per atom 0.44 μB."], "structure": {"cell": {"a": 5.144, "c": 4.168}, "sites": [["Ni", "6h", 0.837, 0.674, 0.25], ["Pt", "2c", "1/3", "2/3", 0.25]], "relaxed_in": "r²SCAN", "starting_structure": "a calculated one from the Alexandria database"}, "ground_state": {"method": "r²SCAN", "program": "dft", "energy_above_hull_meV_per_atom": 33, "magnetic_order": "ferromagnetic"}, "notes_on_the_results": {"notes": ["Spin–orbit coupling is added to the collinear state by second variation. In r²SCAN the spin moments within atomic spheres are Ni 0.91, Pt 0.37 μB. The magnetic atoms are taken to be those of Ni.", "The easy axis is c. Spins at right angles to it, along a, cost 0.46 meV per magnetic atom more, so K = 4.66 MJ/m³, to within about 0.17 from the k-points and how they are summed.", "In meV per magnetic atom, the energy along a less that along c is made of +0.44 from spin–orbit coupling in second variation with smearing, +0.02 from removing the smearing and +0.00 from the dipolar fields between the atoms (without a sample's shape). Half the change in each element's spin–orbit energy is Ni +0.05, Pt +0.36. That splits what two elements cause together equally between them, and would add up to the first part if second order were exact.", "Orbital moments are means over a site's atoms, projected on orthogonalised (Löwdin) atomic orbitals, in second variation, and positive where parallel to the atom's spin.", "The dipolar part is summed over the spin density of the run without spin–orbit coupling. It leaves out each atom's field on itself, taking an atom to be all the points that lie nearest to it.", "In its projected form, r²SCAN sees the spin density only along the direction that is being tested, so a tilt of the spins away from that direction has no exchange field. Symmetry lets the spins cant when they lie along some of these directions. The projected form leaves out the energy of that canting, which can exceed the whole anisotropy, and reverse its sign.", "The finest k-mesh has 11,907 points. The directions' energies are summed on it by tetrahedra, which have no smearing but converge more slowly with the k-mesh. The density, the spin and orbital moments and the elements' shares have a Gaussian smearing of 0.1 eV. The PAW data and the cutoff, of 627 eV, are the defaults of the DFT code.", "The remaining notes are on the crystal's structure and ground state.", "The crystal lies 33 meV per atom above another structure of this formula, one from the Materials Project in space group Pm-3m."]}, "run_times": {"this_property": ["r²SCAN single point (8 atoms, 441 k-points, spin-polarised): 21 s on 4 vCPUs (Intel Xeon).", "NumPy and SciPy, dipolar sum over the spin density: 4 s on 4 vCPUs (Intel Xeon).", "r²SCAN single point with force-theorem magnetic anisotropy, continued from the converged state, 2 runs (8 atoms, 441 k-points, spin-polarised): 3.4 min (3,528-point k-mesh for the non-self-consistent bands) and 7.2 min (11,907-point k-mesh for the non-self-consistent bands) on 4 vCPUs (Intel Xeon).", "Together these used 44 vCPU-minutes."]}}